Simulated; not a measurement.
{"formula": "La3InSn2", "space_group": "Pnma", "property": "altermagnetism and spin splitting", "method": {"name": "r²SCAN", "program": "The DFT code and BoltzTraP2 26.3.1", "known_error": "Its classing of a given order agreed with a second analysis for all 137 antiferromagnets in our tests, and r²SCAN overstated the largest splitting by 40% in the one metal that we set against photoemission (Yang et al., arXiv:2405.12575)."}, "notes": ["The remaining notes are on the crystal's structure and ground state.", "r²SCAN can give a metal moments that are too large, or that the real one lacks, and can choose the wrong order."], "structure": {"cell": {"a": 13.128, "b": 4.701, "c": 12.67}, "sites": [["La", "4c", 0.048, 0.25, 0.1183], ["La", "4c", 0.2014, 0.25, 0.805], ["La", "4c", 0.3746, 0.25, 0.0648], ["In", "4c", 0.1396, 0.25, 0.3604], ["Sn", "4c", 0.3097, 0.25, 0.5114], ["Sn", "4c", 0.4856, 0.25, 0.8168]], "relaxed_in": "r²SCAN", "starting_structure": "a guess, made by putting other elements into a known structure and scaling its cell"}, "values": {"is_altermagnet": true, "largest_spin_moment_within_a_sphere_μB": 0.17, "wave_type": "d", "mean_splitting_in_the_top_1_eV_of_filled_states_eV": 0.021, "mean_splitting_in_the_bottom_1_eV_of_empty_states_eV": 0.021, "largest_splitting_in_those_filled_states_eV": 0.165, "largest_spin_polarisation_of_a_current_percent": 36, "is_clearly_below_other_sorts_of_order": false, "best_other_order_less_best_altermagnet_meV_per_magnetic_atom": 2.4}, "ground_state": {"method": "r²SCAN", "program": "dft", "energy_above_hull_meV_per_atom": 78, "magnetic_order": "antiferromagnetic"}, "notes_on_the_results": {"notes": ["In the calculated order, spins are parallel out to 4.45 Å, and opposed in all of the La1–La2 pairs at 4.68 Å and in none of the La1–La1 pairs at 4.70 Å. An element's sites are numbered as they come in the structure. The real crystal's pattern can be another.", "It is an altermagnet, of d-wave type. No translation or inversion takes one spin's atoms to the other's, but a twofold screw rotation does. So the two spins' bands are split, with a sign that changes across two surfaces through Γ. Of the orders that were searched, the best that isn't an altermagnet lies within 4 meV per magnetic atom of it, which is too close to rank. That compares the best order of each sort on the structure and k-points of the search's rougher runs, and so leaves out what each gains by relaxing. An order that alternates from cell to cell is no altermagnet. For each of the 7 distinct ways to double the cell, the one that is most like this order was also run, with no atom moved from this order's own relaxed structure. The lowest of those, which alternates across the (101) planes, lies within 4 meV per magnetic atom of it, which is too close to rank. The energy that is given for the best other order counts the lowest of the doubled cells too.", "The splittings leave out spin–orbit coupling, and are between each band and the same band of the other spin at its k-point. A mean splitting is over a mesh of 251 k-points that is skewed to keep off the planes where symmetry allows no splitting. The largest splitting found in the top 1 eV of the filled states is 0.16 eV, between −0.02 and +0.15 eV from the Fermi level, at a point near k = (0.22, 0.14, 0.27). Bands are paired in order of energy, which understates a splitting where they cross. By BoltzTraP2, at 300 K and with one relaxation time for both spins, a current is polarised by up to 36%, one way roughly along [1 0 1] and the other way roughly along [1 0 −1]. Here k is in the reciprocal axes of the conventional cell."]}, "run_times": {"this_property": ["r²SCAN single point with band energies (24 atoms, 126 k-points, bands at 125 k-points, spin-polarised): 2.5 min on 16 vCPUs (AMD EPYC).", "BoltzTraP2, band interpolation and Boltzmann transport for one spin (24 atoms, 13 bands, 78 irreducible k-points): 2 s on 16 vCPUs (Intel Xeon).", "r²SCAN single point, 12 runs (spin-polarised): from 59 s (24 atoms, 48 k-points) to 4.0 min (48 atoms, 24 k-points) on 16 vCPUs, summing to 26 min.", "Together these used 7.5 vCPU-hours."]}}